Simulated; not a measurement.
{"formula": "NaNi(SO4)F·2H2O", "space_group": "P2_1/m", "property": "orbital make-up of the electronic states", "method": {"name": "r²SCAN+U (U = 2.4 eV on Ni), with Löwdin's projections of the states", "program": "our DFT code", "known_error": "In our tests on eleven compounds of Cr to Ni, VASP's U, which acts on other orbitals than our DFT code's, gave the d states 1 to 9 points more of the valence edge, in one made the lowest empty state another band's, and moved the d states' centre up by up to 0.4 eV and the anion's p down by up to 0.6 in the five where those were compared, while another choice of orbitals often changes a share by 10 to 60% of itself."}, "notes": ["Our DFT code projects the states on free atoms' orbitals, made orthogonal by Löwdin's method, and our own script averages over energy, so counts and shares are approximate.", "A shell's centre is the mean energy of the middle 80% of its filled states, over all its element's atoms, and its marks are the means around their 10% and 90% points. Its count includes its share of the bonds, so a formally empty shell has one too.", "What a shell has below the lowest energy that is counted, as in the 2s bands of N, O and F, is left out, so its count can be short.", "Energies are from the valence-band top, and states are counted down to −12 eV. A shell may have gaps between its marks, so its centre is a mean and needn't be a level. Weight in a distant band can pull a mark far out, and the centre too.", "The U lowers the filled states of the shell that it acts on and raises the empty ones, so these figures depend on its size.", "The shares of the highest filled and the lowest empty state are means over any states that are degenerate with them. Those within 0.3 eV can differ, since a flatter band nearby can outweigh that state.", "The rest of the states lies in shells that aren't named, such as most elements' outer s, or in no orbital, as between the atoms. Most metals' empty p shells aren't projected on, so their neighbours' counts and shares take in part of that weight.", "The remaining notes are on the crystal's structure and ground state.", "In our tests on oxides of divalent Mn or Ni, the gap in r²SCAN with a U was mostly too narrow, by up to 1.8 eV.", "r²SCAN+U can choose the wrong magnetic order, or give one to a crystal that really has none."], "structure": {"cell": {"a": 5.662, "b": 7.239, "c": 7.125, "beta": 114.01}, "sites": [["Na", "2e", 0.3818, 0.25, 0.8109], ["Ni", "2a", 0, 0, 0], ["H", "4f", 0.2922, 0.5915, 0.375], ["H", "4f", 0.42, 0.0722, 0.3058], ["S", "2e", 0.8546, 0.25, 0.304], ["O", "2e", 0.1214, 0.25, 0.4551], ["O", "2e", 0.6715, 0.25, 0.4089], ["O", "4f", 0.2062, 0.5827, 0.8296], ["O", "4f", 0.3288, 0.5454, 0.2609], ["F", "2e", 0.1352, 0.25, 0.9867]], "relaxed_in": "r²SCAN+U (U = 2.4 eV on Ni)", "starting_structure": "a calculated one from the Materials Project"}, "values": {"filled_shells": {"Ni 3d": {"electrons_per_atom": 8.2, "centre_eV": -1.88, "lower_mark_eV": -4.8, "upper_mark_eV": -0.4}, "H 1s": {"electrons_per_atom": 0.4, "centre_eV": -7.4, "lower_mark_eV": -8.6, "upper_mark_eV": -4.4}, "S 3p": {"electrons_per_atom": 1.2, "centre_eV": -6.06, "lower_mark_eV": -6.9, "upper_mark_eV": -3.6}, "O 2p": {"electrons_per_atom": 5.0, "centre_eV": -3.42, "lower_mark_eV": -7.4, "upper_mark_eV": -0.5}, "F 2p": {"electrons_per_atom": 5.8, "centre_eV": -3.07, "lower_mark_eV": -4.8, "upper_mark_eV": -1.0}}, "shares_within_0.3_eV_of_the_valence_band_top_percent": {"O 2p": 74, "Ni 3d": 21, "F 2p": 3, "the rest": 1}, "shares_within_0.3_eV_of_the_conduction_band_bottom_percent": {"Ni 3d": 87, "O 2p": 6, "F 2p": 3, "S 3p": 1, "the rest": 3}, "shares_of_the_highest_filled_state_percent": {"O 2p": 80, "Ni 3d": 19, "the rest": 1}, "shares_of_the_lowest_empty_state_percent": {"Ni 3d": 86, "O 2p": 8, "S 3p": 1, "H 1s": 1, "the rest": 4}}, "ground_state": {"method": "r²SCAN+U", "program": "our DFT code", "energy_above_hull_meV_per_atom": 0, "magnetic_order": "antiferromagnetic"}, "run_times": {"this_property": ["Our DFT code, r²SCAN+U single point with density of states (28 atoms, 80 k-points, 792-point k-mesh for the density of states, spin-polarised): 2.4 min on 16 vCPUs (AMD EPYC)."]}}